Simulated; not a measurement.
{"formula": "BaAuPuS3", "space_group": "Cmcm", "property": "relaxed structure and formation energy", "method": {"name": "r²SCAN", "program": "dft", "known_error": "On compounds of Pa to Cm in our tests, with or without rVV10, it missed over 50 measured formation enthalpies by 0.07 to 0.08 eV per atom and 147 volumes by 2.2% on average."}, "notes": ["A learned potential took the relaxation's first steps, and DFT finished it. No distortion of lower symmetry was looked for, except any that an order of spins or orbitals brings, so the crystal may be unstable against one.", "The values with spin–orbit coupling rest on a further run, with no atom moved and the spins started along c. All the others leave it out. With Pa to Cm we haven't tested the coupling's effect on the formation energy against measurement, and it can differ much between functionals and between programs.", "The hull is built from a list of measured and predicted phases of these elements, in the same method. Most of those were relaxed by a learned potential and then loosely by DFT, which in a few left the potential's cell as it was.", "In our tests the cohesive energies of 22 transition metals missed by 0.4 eV per atom on average, and a compound carries its elements' errors in proportion.", "In our tests the cohesive energies of Th to Cm missed by up to 1 eV per atom.", "The density takes Pu's mass number as 244.", "A label such as S1 counts that element's sites, in the structure's order.", "The formation energy is relative to bcc Ba, fcc Au, distorted δ-Pu (not its usual form, antiferromagnetic in r²SCAN, unlike the real metal) and orthorhombic S₈.", "Our list of phases has no other structure of this formula, so none was compared.", "A partly filled 5f shell has several states in r²SCAN, and a calculation can end in one that is up to 0.1 eV per atom above the lowest, with another gap and another ranking of the magnetic orders.", "The moments on plutonium are the spins alone, without the orbital moment, which opposes the spin and is usually as large or larger. The real moments on plutonium, and their order, may be quite different, or they may vanish. With five 5f electrons plutonium's real moment is about 1 μB at most, and with six it is zero, so a larger spin here doesn't mean a larger real moment.", "Plutonium has no stable isotope, so this crystal is radioactive.", "r²SCAN can choose the wrong magnetic order, or give one to a crystal that really has none."], "caution": "Some of these results are doubtful; see the notes after them.", "values": {"formation_energy_eV_per_atom": -1.743, "energy_above_hull_meV_per_atom": 40, "cohesive_energy_eV_per_atom": 4.67, "band_gap_eV": 0.48, "gap_is_direct": false, "least_direct_gap_eV": 0.61, "density_g_per_cm3": 7.48, "volume_Å3_per_atom": 24.97, "magnetic_order": "ferromagnetic", "kind_of_order_is_decided_in_this_method": false, "net_moment_μB_per_formula_unit": 5.0, "formation_energy_with_spin_orbit_eV_per_atom": -1.724, "band_gap_with_spin_orbit_eV": 0.48, "dimensions_of_bonding": 3, "is_polar": false, "nearest_neighbours_Å": {"Au–S": 2.46, "Pu–S": 2.82, "Ba–S": 3.12}, "neighbours": {"Ba": "8 S (2 at 3.12, 4 at 3.35 and 2 at 3.51 Å)", "Au": "4 S (2 at 2.46 and 2 at 2.62 Å) [AuS₄ tetrahedron, angles 105 to 114°]", "Pu": "6 S (2 at 2.82 and 4 at 2.85 Å) [PuS₆ octahedron, angles 86 to 94°]", "S1": "2 Au at 2.62 Å, 2 Pu at 2.82 Å and 2 Ba at 3.12 Å", "S2": "1 Au at 2.46 Å, 2 Pu at 2.85 Å and 3 Ba (2 at 3.35 and 1 at 3.51 Å)"}, "shortest_distances_of_other_pairs_Å": {"Au–Pu": 3.39, "Ba–Au": 3.61}, "lowest_mixture_of_other_formulas": [{"formula": "BaPu2S4", "space_group": "Pnma", "share_of_atoms": 0.583, "formation_energy_eV_per_atom": -2.272, "structure_is_by_analogy": true}, {"formula": "BaAu2S2", "space_group": "I4_1/amd", "share_of_atoms": 0.417, "formation_energy_eV_per_atom": -1.099}], "energy_above_that_mixture_meV_per_atom": 40}, "structure": {"cell": {"a": 4.158, "b": 13.761, "c": 10.475}, "sites": [["Ba", "4c", 0, 0.2537, 0.25], ["Au", "4c", 0, 0.539, 0.25], ["Pu", "4a", 0, 0, 0], ["S", "4c", 0, 0.9233, 0.25], ["S", "8f", 0, 0.3638, 0.5527]], "relaxed_in": "r²SCAN", "before_relaxation": {"source": "a calculated one from the Alexandria database", "space_group": "Cmcm", "cell": {"a": 4.18, "b": 13.756, "c": 10.415}, "sites": [["Ba", "4c", 0, 0.2554, 0.25], ["Au", "4c", 0, 0.5399, 0.25], ["Pu", "4a", 0, 0, 0], ["S", "4c", 0, 0.9259, 0.25], ["S", "8f", 0, 0.3654, 0.5488]]}}, "notes_on_the_results": {"notes": ["Through its 8 S, Ba shares faces with 2 Ba, edges with 4 Ba, 3 Au and 6 Pu, and corners with 4 Au and 4 Pu. Through its 4 S, Au shares edges with 3 Ba and 4 Pu, and corners with 4 Ba and 2 Au (Au–S–Au 105°). Through its 6 S, Pu shares edges with 6 Ba, 4 Au and 2 Pu, and corners with 4 Ba and 2 Pu (Pu–S–Pu 136°).", "The magnetic order is undecided, since the lowest states are too close to rank with confidence.", "The magnetic order is in doubt, since the runs that ranked the orders may have filled the orbitals differently.", "The band gap is indirect, from Γ to a point near k = (0.45, 0, 0). Both edges of the gap belong to the majority spin. The least direct gap within one spin lies at a point near k = (0, 0.56, 0). r²SCAN puts the filled 5f levels of plutonium too high and the empty ones too low, so the real gap may be much wider than r²SCAN's. Here k is in the reciprocal axes of the conventional cell.", "Spin–orbit coupling changes the gap by at most a third, and on average narrows the direct gaps by under a third of the least one, so the bands are taken not to be inverted by it.", "A run with spin–orbit coupling can settle in several states, so it was started both afresh and from the saved density of a run without the coupling. The start from the density gives the values with the coupling, since it ended 71 meV per Pu atom below the fresh start, which had a gap of 0.44 eV. The run without the coupling on the same k-mesh was started from the saved density too, since a fresh one doesn't reliably find the ground state. These starts can't rule out a still lower state. Each run that read the density was on the DFT code, and its time includes a repeat of the run that saved it."]}, "run_times": {"relaxation_and_ground_state": ["The learned potential PET-OMat, first guess at the structure, which DFT may not use (12 atoms): 11 s on 4 vCPUs (Intel Xeon).", "r²SCAN single point, 8 runs (spin-polarised): from 1.7 min (12 atoms, 48 k-points, light settings) to 4.0 min (24 atoms, 24 k-points, light settings) on 4 vCPUs (Intel Xeon), summing to 22 min.", "r²SCAN single point, 8 runs (spin-polarised): from 17 s (24 atoms, 24 k-points, light settings) to 4.0 min (24 atoms, 72 k-points) on 16 vCPUs, summing to 14 min.", "r²SCAN relaxation, 4 runs (spin-polarised): from 2.0 min (24 atoms, 40 k-points, 2 steps) to 28 min (24 atoms, 40 k-points, 8 steps) on 16 vCPUs (Intel Xeon), summing to 61 min.", "r²SCAN single point with band energies, 2 runs (12 atoms, 144 k-points, spin-polarised): 74 s (bands at 18 k-points) and 91 s (bands at 100 k-points) on 16 vCPUs (Intel Xeon).", "r²SCAN single point with band energies, 3 runs (12 atoms, bands at 14 k-points, spin-polarised): from 3.1 min to 5.2 min (both of those: 48 k-points) on 4 vCPUs (Intel Xeon), summing to 13 min.", "r²SCAN+SOC single point with band energies, 2 runs (12 atoms, 48 k-points): 17 min (bands at 14 k-points) and 19 min (with a search for the band edges over many further k-points) on 16 vCPUs (Intel Xeon).", "r²SCAN+SOC single point with band energies, 2 runs (12 atoms, 48 k-points): 11 min (bands at 14 k-points) and 40 min (with a search for the band edges over many further k-points) on 4 vCPUs (Intel Xeon).", "Together these used 36 vCPU-hours."]}}